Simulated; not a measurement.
{"formula": "Sc2Hf4Sn3N3", "space_group": "C2/c", "property": "electric field gradients and quadrupole couplings", "method": {"name": "r²SCAN", "program": "dft", "known_error": "In our tests on 74 crystals, 83 quadrupole couplings of various elements lay typically 10% from the measured ones, and within 25% four times in five, though small ones can be far off."}, "notes": ["The gradients are for atoms at rest. Vzz is the tensor's principal value of largest size. A coupling is the size of eQVzz/h, for the isotope's tabulated quadrupole moment Q (Stone, IAEA, INDC(NDS)-0833, 2021). A site's number counts its element's sites in the structure's order.", "Spin–orbit coupling is left out, which can move the gradients at and beside Hf and Sn. In our tests it moved some heavy elements' by next to nothing, and Bi's in Bi₂Se₃ by over half."], "structure": {"cell": {"a": 9.822, "b": 5.675, "c": 14.737, "beta": 102.84}, "sites": [["Sc", "8f", 0.0529, 0.0815, 0.9141], ["Hf", "8f", 0.1113, 0.413, 0.0841], ["Hf", "8f", 0.2239, 0.4181, 0.4158], ["Sn", "4e", 0, 0.5815, 0.25], ["Sn", "8f", 0.1678, 0.0842, 0.2507], ["N", "4c", 0.25, 0.25, 0], ["N", "8f", 0.0843, 0.2528, 0.5]], "relaxed_in": "r²SCAN", "starting_structure": "a calculated one from the Open Quantum Materials Database"}, "values": {"sites": {"Sc": {"Vzz_1e21_V_per_m2": 1.11, "asymmetry": 0.4, "Vzz_axis": "at 53° to its shortest bond (to N)", "isotope": "45Sc", "quadrupole_coupling_size_MHz": 5.92, "highest_NQR_line_MHz": 1.25}, "Hf1": {"Vzz_1e21_V_per_m2": 6.82, "asymmetry": 0.32, "isotope": "177Hf", "quadrupole_coupling_size_MHz": 556, "highest_NQR_line_MHz": 118}, "Hf2": {"Vzz_1e21_V_per_m2": 6.85, "asymmetry": 0.36, "isotope": "177Hf", "quadrupole_coupling_size_MHz": 558, "highest_NQR_line_MHz": 118}, "Sn1": {"Vzz_1e21_V_per_m2": -26.6, "asymmetry": 0.08}, "Sn2": {"Vzz_1e21_V_per_m2": -26.4, "asymmetry": 0.09}, "N1": {"Vzz_1e21_V_per_m2": -0.25, "asymmetry": 0.35, "isotope": "14N", "quadrupole_coupling_size_MHz": 0.124, "highest_NQR_line_MHz": 0.104}, "N2": {"Vzz_1e21_V_per_m2": -0.21, "asymmetry": 0.36, "isotope": "14N", "quadrupole_coupling_size_MHz": 0.102, "highest_NQR_line_MHz": 0.086}}}, "ground_state": {"method": "r²SCAN", "program": "dft", "energy_above_hull_meV_per_atom": 64, "magnetic_order": "none"}, "notes_on_the_results": {"notes": ["At Hf1, Hf2, Sn1, Sn2, N1 and N2, a coarser mesh of k-points may change the gradient by up to a quarter, or by 0.04 × 10²¹ V/m² where it is small."]}, "run_times": {"this_property": ["r²SCAN single point with electric field gradients, 2 runs (24 atoms): 34 s (243 k-points) and 74 s (484 k-points) on 16 vCPUs (Intel Xeon)."]}}